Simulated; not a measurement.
{"formula": "AgInS2", "space_group": "Pna2_1", "property": "point defect", "of": {"defect": "Sn on In's site"}, "method": {"name": "HSE06 supercell at one k-point, with the atoms held where r²SCAN left them after a search in PBEsol, and corrected for its size", "program": "VASP 6.6.1, with our DFT code for the band gap and the permittivities, and pydefect 0.10.1 for the correction", "known_error": "Twenty donors' levels were 0.13 eV from measured ones on average, but the eight deeper than 0.1 eV were 0.3 off and the worst 1.2."}, "notes": ["Charges from +1 to −1 were calculated, in a supercell of 48 atoms whose images lie 9.8 Å apart. There, at one mean-value k-point, away from Γ, VASP relaxed ten defect structures with PBEsol, and then, with r²SCAN, the best at each charge that the defect held. A relaxation stops, often at its first step in the second functional, once it is predicted to gain under 4 meV more in the first or 8 meV in the second, and that gain is counted. One that runs out of steps may have up to 50 meV left. The size correction (after Kumagai and Oba) uses a static permittivity of 9.1 to 9.7 by axis.", "Only the nearest neighbours are listed, so longer bonds may be left out.", "The remaining notes are on the crystal's structure and ground state.", "r²SCAN puts Cu's and Ag's filled d levels too high, so such a compound's gap is typically 0.6 to 1.1 eV too narrow, and can close."], "caution": "Some of these results are doubtful; see the notes after them.", "structure": {"cell": {"a": 7.049, "b": 8.297, "c": 6.744}, "sites": [["Ag", "4a", 0.0883, 0.124, 0], ["In", "4a", 0.0771, 0.6258, -0.0046], ["S", "4a", 0.0719, 0.6217, 0.3637], ["S", "4a", 0.0892, 0.1285, 0.3786]], "relaxed_in": "r²SCAN", "starting_structure": "a measured one from the Crystallography Open Database"}, "values": {"host_band_gap_eV": 1.6, "stable_charges": [1, 0, -1], "transition_levels": [{"charges": "+1/0", "above_valence_band_eV": 1.58, "below_conduction_band_eV": 0.02, "kind": "shallow donor"}, {"charges": "0/-1", "above_valence_band_eV": 1.58, "below_conduction_band_eV": 0.02}]}, "ground_state": {"method": "r²SCAN", "program": "our DFT code", "energy_above_hull_meV_per_atom": 0, "magnetic_order": "none"}, "notes_on_the_results": {"notes": ["VASP then ran HSE06 on four of the defect's structures and on the perfect cell, with the atoms held. Those are the states that were stable in r²SCAN or might become so, and the hybrid hasn't tested any other charge. The valence-band top is the perfect cell's highest level, moved by r²SCAN's step from its k-point to the true top, and the gap of 1.6 eV is HSE06's by our DFT code.", "As the Fermi level rises through the gap, the defect's charge goes from +1 to 0, then −1. (+1/0) is shallow: no deeper state of its electron was found, and a hydrogen-like model with a calculated band mass of 0.16 free-electron masses binds it by roughly 0.024 eV. (0/−1) lies 1.58 eV above the valence-band top and 0.02 eV below the conduction-band bottom.", "Counting from the valence-band top, the study from r²SCAN's energies, in the same gap, has (+1/0) at 1.41 eV; (0/−1) unsettled at 1.55 eV. That study's energy at a charge of 0 isn't plain r²SCAN's, whose self-interaction tends to spread a carrier. The trapped electron's energy is taken from its orbital, as calculated in the same structure without that carrier. Not all of that study's levels are settled.", "At a charge of +1, it has 4 S at 2.43 Å, where In had 4 S at 2.48 Å. At a charge of −1, it has 3 S at 2.62 Å, where In had 4 S at 2.48 Å (of which 1 S is now 3.24 Å away), and lies 0.4 Å off the site, and one S atom has moved 1.2 Å away from the defect's site.", "A shallow level's depth isn't the hybrid's own, since the model takes its mass and permittivity from the study in r²SCAN. The level (0/−1) lies so near the conduction-band bottom that the charge −1 may not be stable.", "Another form of this crystal is 1 meV per atom lower, so this one may be unstable to a distortion that this supercell can't hold."]}, "run_times": {"this_property": ["Our DFT code, r²SCAN single point (16 atoms, 36 k-points): 14 s on 4 vCPUs (AMD EPYC).", "Our DFT code, HSE06 single point (16 atoms, 54 k-points): 3.7 min on 16 vCPUs (AMD EPYC).", "Our DFT code, r²SCAN single point with band energies (16 atoms, 54 k-points, bands at 4 k-points): 22 s on 4 vCPUs (AMD EPYC).", "Our DFT code, r²SCAN DFPT Γ-point phonons, permittivity and Born charges with their ground state (16 atoms, 72 k-points, 294-point k-mesh for the density and further k-points of its own for the field's response): 3.9 min on 16 vCPUs (AMD EPYC).", "pydefect, finite-size charge corrections, 16 runs: 1 to 3 s each on 4 vCPUs, summing to 35 s.", "Its runs, timed or not, include those on the perfect crystal, and the semilocal search for the defect's structures."]}}